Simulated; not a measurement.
{"formula": "GeS", "space_group": "Pnma", "property": "doping limits", "method": {"name": "r²SCAN+rVV10 supercells of the charged native defects, at one k-point, corrected for their size, and set against HSE06's band edges", "program": "VASP 6.6.1, with our DFT code for the band edges and the permittivity, and pydefect 0.10.1 for the correction", "known_error": "Where two crystals' limits differed by 0.75 eV or more, the one with the lower value had reached the higher measured carrier density in 26 of 26 p-type pairs, mostly against three oxides, and 36 of 47 n-type ones, and in wide gaps the limits can be too hopeful by 0.7 eV or more."}, "notes": ["The limits are from vacancies of Ge and S; interstitial Ge and S; the antisites S on Ge and Ge on S. Net charges are in brackets, with any spin. With its electrons paired, each is taken at its usual charges. Unpaired electrons are tried where one of those states has a level for them. A listed state needn't be the defect's stable one anywhere in the gap, and at a high charge may include carriers that the host traps beside it. The supercell has 48 atoms, and its images lie 9.6 Å apart. There, at one mean-value k-point, away from Γ, VASP relaxed 24 defect structures with PBEsol, and then, with r²SCAN+rVV10, each defect's best at each charge that it held. A relaxation stops, often at its first step in the second functional, once it is predicted to gain under 4 meV more in the first or 8 meV in the second, and that gain is counted. One that runs out of steps may have up to 50 meV left. The size correction (after Kumagai and Oba) uses a static permittivity of 16 to 20 by axis.", "A limit is the Fermi level at which the first of these native defects costs nothing, and says nothing of whether a dopant dissolves or is shallow.", "The remaining notes are on the crystal's structure and ground state.", "The gap in r²SCAN+rVV10 is typically 20 to 30% too narrow, by our tests."], "values": {"host_band_gap_eV": 1.69, "p_type_limit_above_valence_band_eV": -0.3, "n_type_limit_below_conduction_band_eV": 0.6, "growth_for_these_limits": "the only one that competing phases leave"}, "structure": {"cell": {"a": 10.573, "b": 3.605, "c": 4.424}, "sites": [["Ge", "4c", 0.1244, 0.25, 0.1302], ["S", "4c", 0.3476, 0.25, 0.9902]], "relaxed_in": "r²SCAN+rVV10", "starting_structure": "a measured one from the Crystallography Open Database"}, "ground_state": {"method": "r²SCAN+rVV10", "program": "our DFT code", "energy_above_hull_meV_per_atom": 20, "magnetic_order": "none"}, "notes_on_the_results": {"notes": ["Aligned by the mean electrostatic potential, HSE06's valence-band top lies 0.20 eV below r²SCAN+rVV10's, and its conduction-band bottom 0.21 eV above r²SCAN+rVV10's, whose gap is 1.28 eV with the supercell's settings. The chemical potentials are bounded by the crystal's competing phases, calculated in our DFT code with r²SCAN+rVV10 at 0 K. Any lower form of its own formula is ignored. These energies put the crystal 20 meV per atom above its competing phases of other formulas, which is within the functional's error, so it is taken as level with them, which narrows the chemical potentials' range or fixes them.", "p-type limit: −0.30 eV, counted from the valence-band top into the gap, and so inside the band. Only with the Fermi level there would interstitial Ge (4+) cost nothing. This is with chemical potentials, counted from the elements at 0 K, of 0.00 eV for Ge and −0.60 eV for S, in equilibrium with elemental Ge and solid GeS₂ from the Materials Project.", "In that growth, with the Fermi level at the valence-band top, the formation energies, in the order in which the donors would pin it, are 1.20 eV for interstitial Ge (4+), 0.98 eV for the S vacancy (2+), 1.53 eV for interstitial Ge (3+, spin 1/2), 1.21 eV for interstitial Ge (2+), 2.45 eV for S on Ge (2+), 1.33 eV for the S vacancy (+, spin 1/2) and 2.40 eV for S on Ge (+, spin 1/2). Where a defect costs more at a greater charge, by these energies it never takes that charge with the Fermi level in the gap. Interstitial Ge (4+) has 4 S at 2.22 to 2.27 Å, and 2 Ge atoms have moved 1.1 to 1.3 Å away from it.", "n-type limit: 0.60 eV, counted from the conduction-band bottom into the gap. With the Fermi level there, the Ge vacancy (2−) costs nothing. This is in the same growth.", "In that growth, with the Fermi level at the conduction-band bottom, the formation energies, in the order in which the acceptors would pin it, are −1.21 eV for the Ge vacancy (2−), −0.02 eV for Ge on S (2−), 0.23 eV for the Ge vacancy (−, spin 1/2), 0.77 eV for the S vacancy (2−), 1.81 eV for interstitial S (2−), 1.14 eV for Ge on S (−, spin 1/2), 1.21 eV for the S vacancy (−, spin 1/2) and 1.66 eV for interstitial S (−, spin 1/2). Where a defect costs more at a greater charge, by these energies it never takes that charge with the Fermi level in the gap. Around the Ge vacancy (2−), its 3 nearest S (at first 2.43 Å away) move by under 0.05 Å on average.", "A hole or an electron in a wide orbital that is made of a band's own states is taken to move with that band's edge from r²SCAN to HSE06. The formation energies above include that change, which is 0.20 eV for interstitial Ge (3+, spin 1/2), 0.20 eV for the Ge vacancy (−, spin 1/2) and 0.20 eV for Ge on S (−, spin 1/2)."]}, "run_times": {"this_property": ["Our DFT code, r²SCAN single point, 2 runs (8 atoms): 4 s (60 k-points) and 7 s (240 k-points) on 4 vCPUs (AMD EPYC).", "Our DFT code, r²SCAN single point with band energies, 3 runs (8 atoms): from 4 s (60 k-points, bands at 14 k-points) to 10 s (60 k-points, bands at 100 k-points) on 4 vCPUs (AMD EPYC), summing to 21 s.", "Our DFT code, HSE06 single point with band energies (8 atoms, 96 k-points, bands at 3 k-points): 56 s on 16 vCPUs (AMD EPYC).", "Our DFT code, r²SCAN DFPT Γ-point phonons, permittivity and Born charges with their ground state (8 atoms, 120 k-points, 576-point k-mesh for the density and further k-points of its own for the field's response): 55 s on 16 vCPUs (AMD EPYC).", "pydefect, finite-size charge corrections, 39 runs: 2 to 3 s each on 4 vCPUs, summing to 86 s.", "Its runs, timed or not, include those on the perfect crystal, and any on an element, but not those behind its hull of competing phases."]}}